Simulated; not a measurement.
{"formula": "KHF2", "space_group": "I4/mcm", "property": "point defect", "of": {"defect": "Pm on K's site"}, "method": {"name": "DD-RSH-CAM supercell at one k-point, with the atoms held where r²SCAN left them after a search in PBEsol, and corrected for its size, with the 4f electrons of Pm held in the core, as many as Pm³⁺ has", "program": "VASP 6.6.1, with our DFT code for the band gap and the permittivities, and pydefect 0.10.1 for the correction", "known_error": "This sort of defect wasn't checked systematically, but donors' levels deeper than 0.1 eV were 0.4 eV from measured ones on average, and anion vacancies' 0.2 eV; any level at which the 4f shell of Pm gains or loses an electron is missing, and so is any charge that needs one."}, "notes": ["Charges from +2 to −2 were calculated, in a supercell of 64 atoms whose images lie 10.4 Å apart. There, at one mean-value k-point, away from Γ, VASP relaxed 22 defect structures with PBEsol, and then, with r²SCAN, the best at each charge that the defect held. A relaxation stops, often at its first step in the second functional, once it is predicted to gain under 4 meV more in the first or 8 meV in the second, and that gain is counted. One that runs out of steps may have up to 50 meV left. The size correction (after Kumagai and Oba) uses a static permittivity of 4.5 to 6.9 by axis.", "The 4f electrons of Pm are held in the core, so any band edge, level or trapping that they would bring is left out.", "Only the nearest neighbours are listed, so longer bonds may be left out.", "In our tests on seven alkali halides, DD-RSH-CAM's gap was within 0.45 eV of the measured one in five, and 0.8 and 1.3 eV too wide in the two fluorides. So this gap may be too wide, and levels may lie nearer one edge or both than is given.", "The remaining notes are on the crystal's structure and ground state.", "The gap of a halide in r²SCAN is typically 25 to 35% too narrow, by our tests."], "caution": "Some of these results are doubtful; see the notes after them.", "structure": {"cell": {"a": 5.615, "c": 6.731}, "sites": [["K", "4a", 0, 0, 0.25], ["H", "4d", 0, 0.5, 0], ["F", "8h", 0.1434, 0.6434, 0]], "relaxed_in": "r²SCAN", "starting_structure": "a measured one from the Crystallography Open Database"}, "values": {"host_band_gap_eV": 14.03, "stable_charges": [2, 0, -1], "transition_levels": [{"charges": "+2/0", "above_valence_band_eV": 10.68, "below_conduction_band_eV": 3.35}, {"charges": "0/-1", "above_valence_band_eV": 12.78, "below_conduction_band_eV": 1.25}]}, "ground_state": {"method": "r²SCAN", "program": "our DFT code", "energy_above_hull_meV_per_atom": 0, "magnetic_order": "none"}, "notes_on_the_results": {"notes": ["VASP then ran DD-RSH-CAM on five of the defect's structures and on the perfect cell, with the atoms held. Those are the states that were stable in r²SCAN or might become so, and the hybrid hasn't tested any other charge. The valence-band top is the perfect cell's highest level, moved by r²SCAN's step from its k-point to the true top, and the gap of 14.0 eV is DD-RSH-CAM's by our DFT code. DD-RSH-CAM's share of exact exchange falls from 100% at short range to 53% at long range, which is the inverse of the crystal's electronic permittivity, and is half way between at 0.3 Å.", "As the Fermi level rises through the gap, the defect's charge goes from +2 to 0, then −1. (+2/0) lies 10.68 eV above the valence-band top and 3.35 eV below the conduction-band bottom. It takes more than one electron at once (negative U), and there the charge +1 lies 1.07 eV higher. (0/−1) lies 12.78 eV above the valence-band top and 1.25 eV below the conduction-band bottom.", "Counting from the valence-band top, the study from r²SCAN's energies, in HSE06's gap of 9.4 eV, has (+2/0) at 7.29 eV; (0/−1) at 9.34 eV. That puts (+2/0) 2.11 eV and (0/−1) 0.05 eV below HSE06's conduction-band bottom.", "At a charge of +2, it has 8 F at 2.35 to 2.40 Å and 8 H at 3.16 to 3.20 Å, where K had 8 F at 2.74 Å and 8 H at 3.27 Å. At a charge of 0, it has 8 F at 2.15 to 2.42 Å and 7 H at 3.13 to 3.26 Å, where K had 8 F at 2.74 Å and 8 H at 3.27 Å (of which 1 H is now 4.26 Å away), and one H atom has moved 1.7 Å off its site. At a charge of −1, with one unpaired electron and 91% of the atoms' spin on one Pm, it has 7 F at 2.14 to 2.56 Å and 6 H at 3.16 to 3.29 Å, where K had 8 F at 2.74 Å and 8 H at 3.27 Å (of which 2 H are now 3.49 to 4.45 Å away and 1 F is now 3.11 Å away), and one H atom has moved 1.7 Å away from the defect's site.", "At a charge of 0, DD-RSH-CAM leaves a force of 1.7 eV/Å, net of any in the perfect cell, on an atom, so that state might gain up to some tenths of an eV by relaxing."]}, "run_times": {"this_property": ["Our DFT code, r²SCAN DFPT permittivity and Born charges with their ground state (8 atoms, 5×5×5 k-mesh, further k-points of its own for the field's response): 7 s on 4 vCPUs (AMD EPYC).", "Our DFT code, RPA@r²SCAN dielectric matrix at one q-point with its ground state (8 atoms, 4 k-points, 952 empty bands, 150 eV screening cutoff): 6 s on 16 vCPUs (AMD EPYC).", "Our DFT code, DD-RSH-CAM single point (8 atoms, 75 k-points): 13 s on 16 vCPUs (AMD EPYC).", "Our DFT code, DD-RSH-CAM's screened stand-in single point with band energies (8 atoms, 75 k-points, bands at 1 k-point): 16 s on 16 vCPUs (AMD EPYC).", "Our DFT code, r²SCAN single point (8 atoms, 5×5×5 k-mesh): 5 s on 4 vCPUs (AMD EPYC).", "Our DFT code, HSE06 single point with band energies, 2 runs (8 atoms, 75 k-points): 11 s (bands at 1 k-point) and 13 s (bands at 2 k-points) on 16 vCPUs (AMD EPYC).", "Our DFT code, r²SCAN single point with band energies (8 atoms, 6×6×6 k-mesh, bands at 4 k-points): 6 s on 4 vCPUs (AMD EPYC).", "Our DFT code, r²SCAN DFPT Γ-point phonons, permittivity and Born charges with their ground state (8 atoms, 5×5×5 k-mesh, further k-points of its own for the field's response): 14 s on 16 vCPUs (AMD EPYC).", "pydefect, finite-size charge corrections, 25 runs: 2 to 3 s each on 4 vCPUs, summing to 62 s.", "Its runs, timed or not, include those on the perfect crystal, and the semilocal search for the defect's structures."]}}